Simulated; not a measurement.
{"formula": "Ti4GaSn", "space_group": "C2/m", "property": "relaxed structure and formation energy", "method": {"name": "r²SCAN", "program": "dft", "known_error": "On alloys and other crystals with few anions or none in our tests, it missed measured formation enthalpies by 0.05 eV per atom and volumes by 1.5% on average. Its competing phases and elements may have used any of our builds. Put on one zero, their energies agreed within 0.13 meV per atom in nine of ten, but about one magnetic run in fifty ended in another state."}, "notes": ["A learned potential took the relaxation's first steps, and DFT finished it. No distortion of lower symmetry was looked for, except any that an order of spins or orbitals brings, so the crystal may be unstable against one.", "The values with spin–orbit coupling rest on a further run, with no atom moved. All the others leave it out.", "The hull is built from a list of measured and predicted phases of these elements, in the same method. Most of those were relaxed by a learned potential and then loosely by DFT, which in a few left the potential's cell as it was.", "In our tests the cohesive energies of 22 transition metals missed by 0.4 eV per atom on average, and a compound carries its elements' errors in proportion.", "The states at the Fermi level are averaged over about 0.1 eV.", "A label such as Ti1 counts that element's sites, in the structure's order.", "The formation energy is relative to ω-Ti (lower in r²SCAN than its usual form), α-Ga and grey Sn.", "r²SCAN puts grey tin, the reference for Sn, about 0.1 eV per atom too far below white tin, the metal (against the real difference in Mehl et al., arXiv:2010.07168). So a metal's formation energy can be about 0.1 eV too high for each Sn atom, as our fit to measured intermetallics also finds, with a wide scatter. That changes its energy above the hull only where elemental Sn is a competing phase."], "structure": {"cell": {"a": 9.64, "b": 3.64, "c": 6.198, "beta": 108.51}, "sites": [["Ti", "4i", 0.3315, 0, 0.6761], ["Ti", "4i", 0.3343, 0, 0.1561], ["Ga", "2a", 0, 0, 0], ["Sn", "2c", 0, 0, 0.5]], "relaxed_in": "r²SCAN", "before_relaxation": {"source": "a calculated one from the Alexandria database", "space_group": "C2/m", "cell": {"a": 9.663, "b": 3.663, "c": 6.215, "beta": 108.46}, "sites": [["Ti", "4i", 0.3309, 0, 0.6763], ["Ti", "4i", 0.334, 0, 0.1555], ["Ga", "2a", 0, 0, 0], ["Sn", "2c", 0, 0, 0.5]]}}, "values": {"formation_energy_eV_per_atom": -0.364, "energy_above_hull_meV_per_atom": 72, "cohesive_energy_eV_per_atom": 4.5, "band_gap_eV": 0.0, "states_at_fermi_level_per_eV_per_atom": 0.57, "unenhanced_sommerfeld_coefficient_mJ_per_K2_per_mol_of_atoms": 1.33, "density_g_per_cm3": 6.12, "volume_Å3_per_atom": 17.19, "magnetic_order": "none", "formation_energy_with_spin_orbit_eV_per_atom": -0.365, "band_gap_with_spin_orbit_eV": 0.0, "states_at_fermi_level_with_spin_orbit_per_eV_per_atom": 0.57, "dimensions_of_bonding": 3, "is_polar": false, "nearest_neighbours_Å": {"Ti–Ti": 2.78, "Ti–Ga": 2.79, "Ti–Sn": 2.87}, "neighbours": {"Ti1": "2 Ga at 2.81 Å, 7 Ti at 2.83 to 3.23 Å and 3 Sn (2 at 2.88 and 1 at 3.03 Å)", "Ti2": "7 Ti at 2.78 to 3.23 Å, 3 Ga (2 at 2.79 and 1 at 3.06 Å) and 2 Sn at 2.87 Å", "Ga": "10 Ti (4 at 2.79, 4 at 2.81 and 2 at 3.06 Å) and 2 Sn at 3.10 Å [cuboctahedron]", "Sn": "10 Ti (4 at 2.87, 4 at 2.88 and 2 at 3.03 Å) and 2 Ga at 3.10 Å [cuboctahedron]"}, "shortest_distances_of_other_pairs_Å": {"Ga–Ga": 3.64, "Sn–Sn": 3.64}, "lowest_mixture_of_other_formulas": [{"formula": "Ti5Ga3", "space_group": "I4/mcm", "share_of_atoms": 0.333, "formation_energy_eV_per_atom": -0.507, "structure_is_from": "the Materials Project"}, {"formula": "Ti5GaSn2", "space_group": "I4/mcm", "share_of_atoms": 0.333, "formation_energy_eV_per_atom": -0.458, "structure_is_by_analogy": true}, {"formula": "Ti3Sn", "space_group": "Pm-3n", "share_of_atoms": 0.333, "formation_energy_eV_per_atom": -0.344, "structure_is_by_analogy": true}], "energy_above_that_mixture_meV_per_atom": 72}, "notes_on_the_results": {"notes": ["Another structure of this formula, one from OQMD in space group P-6m2, lies 31 meV per atom below the crystal. That structure has a formation energy of −0.396 eV per atom and 17.2 Å³ per atom, and is listed with 6 atoms in its primitive cell. On its own mesh of k-points, that structure's gap is zero in r²SCAN.", "No lower state came from starting with parallel spins."]}, "run_times": {"relaxation_and_ground_state": ["The learned potential PET-MAD, first guess at the structure, which DFT may not use (6 atoms): 18 s on 4 vCPUs (AMD EPYC).", "r²SCAN single point, 5 runs (6 atoms): from 12 s (300 k-points, light settings) to 31 s (972 k-points) on 4 vCPUs (Intel Xeon), summing to 1.8 min.", "r²SCAN relaxation, 2 runs (6 atoms): 8 s (400 k-points, 6 steps) and 19 s (972 k-points, 5 steps) on 16 vCPUs.", "r²SCAN single point with band energies (6 atoms, 512 k-points, bands at 546 k-points): 18 s on 16 vCPUs (Intel Xeon).", "r²SCAN single point with density of states (6 atoms, 192 k-points, 1,536-point k-mesh for the density of states): 7 s on 16 vCPUs (AMD EPYC).", "r²SCAN+SOC single point with density of states (6 atoms, 192 k-points, 1,536-point k-mesh for the density of states): 17 s on 16 vCPUs (AMD EPYC).", "Together these used 27 vCPU-minutes."]}}